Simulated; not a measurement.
{"material": "amorphous SiO₂/largely crystalline HfO₂ with an oxide layer of 75% Ge and 25% Pa", "family": "dipole layers between amorphous silica and largely crystalline hafnia", "design": {"dopant": "Pa", "codopant": "Ge", "share": 75}, "added_cations_1e14_per_cm2": {"Ge": 5.44, "Pa": 1.81}, "method": "Learned potentials made this structure. NEP89 quenched the two films, and PET-MAD relaxed them, and then, with every mass set to 25 u, melted the middle of the stack at 5000 K, held it at 3200 K for 4.5 ps, cooled it to 1400 K in 9 ps and then to 100 K, and relaxed it. r²SCAN at 500 eV (PAW, Γ point, dipole correction) then relaxed it for up to 12 steps, towards 0.12 eV/Å. Atoms tagged 0 stayed where the potentials put them, and those tagged 2 moved as one body. The undoped stacks' and crystalline oxides' values were calculated beforehand in the DFT code, with the same PAW files. A threshold shift is the vacuum step of a blank, which is the same stack with a layer of HfO₂, less this stack's.", "check_against_measurements": "This method missed its check: for six elements, differences between mean shifts were 0.32 V off, where 0.25 was allowed and predicting no change gives 0.44. That supports a large change's direction, and not its size. The other quantities are unchecked. No measured shift was compared for Ge. No measured shift was compared for Pa.", "limits": "There is no silicon channel, gate metal or fixed charge, and the layer was put at the interface by hand. The potentials have no explicit long-range electrostatics. PET-MAD's energies favour large dipoles more than r²SCAN's do, so it probably exaggerates differences between layers. The slab's free faces can set its gap. The melt's height is fixed by an assumed volume for each oxide, which the added thickness mostly repeats.", "note": "This is one small glass. Its step scatters from glass to glass by 0.6 to 1.2 V, depending on the layer, so only the mean of many is a prediction. A state's shares are as the DFT code divides it among the atoms, and another division would give other shares.", "zero_of_the_shifts": "The blank only adds HfO₂ to HfO₂, which should shift nothing, yet its vacuum step lies 0.26 ± 0.05 V from that of the stack with no layer, for an unknown cause. So the zero of these shifts is unsure by about that much, and those from the blank were mostly more negative than the measured ones. This layer's mean shift is negative from the blank and positive from the stack with no layer, so the calculation doesn't show which way it moves a threshold.", "threshold_shift_of_all_cells_V": {"mean": -0.126, "standard_error": 0.066, "cells": 125, "mean_from_the_stack_with_no_layer": 0.135}, "r2SCAN": {"vacuum_step_hafnia_less_silica_eV": -2.041, "slab_gap_eV": 3.394, "highest_filled_state_shares": {"O": 0.79, "Si": 0.01, "Hf": 0.01, "Ge": 0.0, "Pa": 0.18}, "lowest_empty_state_shares": {"O": 0.16, "Si": 0.0, "Hf": 0.04, "Ge": 0.02, "Pa": 0.78}, "threshold_shift_V": 0.521, "largest_force_left_eV_per_angstrom": 0.191, "dopants": {"Ge": {"effective_coordination_number": 4.19, "oxygen_bond_angstrom": 1.784, "share_of_its_oxygens_on_Si": 0.1, "share_of_its_oxygens_on_Hf": 0.65}, "Pa": {"effective_coordination_number": 4.92, "oxygen_bond_angstrom": 2.145, "share_of_its_oxygens_on_Si": 0.0, "share_of_its_oxygens_on_Hf": 0.91}}, "Si_O_Si_bridges": 46, "oxygens_on_one_Si": 4, "O_O_bonds": 0}, "structure_from_the_learned_potentials": {"cell_angstrom": [10.5, 10.5, 30.0], "elements": "O Si O Si O O O Si O O Si Si O O Si Si O Si O Si O O O O O O Si O O Si Si O Si O O O O O O O O O Si O Si Si Si Si O O O O O O O O Si Si O O O O Si Si O O Si O O O O Si O O Hf O Hf O O O O O O O Hf Hf O Hf O O O O O O O O O O O Hf O Hf O O O Hf Hf O Hf O Hf O O O O Hf O O O O O Hf Hf Hf O Hf O Hf O O O O O Hf Hf O Hf Hf Hf O Hf O Hf O O Ge Ge O O Pa O Ge Ge O O O O O O O O O Ge O O O Pa Ge O", "tags": "1001101011100111000101100011100111001000000110010111100010001011001111101211211111111112221221112222222121112221222121212221111122212112222111221111111111111111111111111", "positions_angstrom": [[6.245, 1.404, 12.641], [8.084, 5.656, 6.91], [2.458, 1.23, 8.106], [0.712, 1.674, 12.333], [4.36, 6.142, 10.207], [4.621, 7.228, 5.815], [2.636, 2.969, 10.099], [8.967, 0.831, 7.494], [8.534, 8.699, 16.586], [5.709, 8.168, 10.735], [3.035, 3.387, 11.59], [7.81, 8.662, 7.111], [7.625, 8.585, 8.744], [8.306, 6.697, 10.787], [2.444, 6.392, 12.306], [6.576, 9.187, 9.867], [8.011, 5.58, 8.538], [2.859, 3.557, 6.077], [8.404, 7.239, 6.583], [7.931, 6.444, 12.336], [5.014, 1.647, 7.553], [5.616, 9.569, 13.376], [9.92, 2.699, 12.365], [6.356, 9.006, 6.479], [0.539, 3.223, 8.274], [4.599, 8.04, 8.278], [6.028, 2.579, 11.553], [1.787, 6.289, 13.783], [6.306, 6.198, 12.327], [5.016, 5.669, 6.229], [3.93, 6.607, 8.704], [7.202, 10.062, 11.088], [1.226, 7.386, 9.574], [2.564, 4.887, 11.81], [9.648, 1.973, 6.546], [4.716, 5.544, 7.807], [0.777, 0.874, 10.895], [10.43, 6.488, 9.262], [6.643, 5.344, 6.145], [5.637, 10.237, 9.068], [2.336, 6.854, 8.462], [2.965, 3.714, 7.688], [6.07, 1.26, 8.7], [7.366, 3.447, 11.659], [5.109, 6.885, 11.461], [10.417, 3.417, 6.756], [4.815, 8.59, 6.749], [9.388, 9.08, 12.886], [9.85, 0.458, 8.789], [9.788, 9.353, 11.294], [8.319, 10.263, 13.351], [2.123, 2.455, 12.517], [1.628, 7.187, 11.15], [3.967, 4.629, 5.482], [7.546, 1.38, 8.052], [0.984, 8.976, 9.354], [6.86, 10.409, 12.651], [3.644, 0.997, 6.964], [3.87, 9.921, 6.534], [9.304, 4.615, 6.525], [4.62, 3.294, 11.915], [1.226, 3.705, 5.773], [9.073, 5.775, 9.725], [8.914, 3.849, 11.864], [8.76, 9.914, 6.706], [3.258, 1.998, 5.717], [0.056, 10.156, 10.068], [0.116, 5.175, 15.539], [5.906, 2.16, 10.006], [9.47, 4.373, 10.434], [0.648, 0.753, 13.617], [2.073, 2.758, 8.641], [6.479, 4.69, 19.715], [3.242, 9.113, 22.696], [8.352, 3.804, 19.353], [3.475, 8.726, 15.309], [1.49, 7.999, 22.982], [2.689, 6.075, 16.428], [10.276, 0.262, 18.43], [6.013, 10.39, 15.914], [3.107, 0.021, 18.477], [4.907, 10.444, 20.716], [3.216, 2.488, 18.641], [9.765, 5.396, 18.499], [3.322, 1.042, 20.324], [3.174, 6.606, 20.303], [5.006, 7.3, 20.798], [10.24, 0.086, 24.084], [8.489, 4.184, 24.511], [4.988, 4.183, 24.518], [3.382, 0.662, 14.909], [8.492, 1.378, 24.46], [1.492, 9.438, 24.508], [1.318, 5.39, 20.318], [4.965, 2.5, 20.674], [1.426, 0.022, 20.491], [10.239, 9.114, 22.695], [8.488, 9.436, 24.51], [4.989, 6.626, 24.461], [3.241, 5.333, 24.087], [10.237, 1.336, 22.5], [3.242, 0.083, 24.087], [1.487, 6.628, 24.453], [1.241, 8.854, 16.594], [1.486, 1.379, 24.457], [1.678, 3.755, 19.222], [10.179, 6.595, 20.326], [8.44, 10.476, 20.262], [6.74, 0.084, 24.087], [3.242, 3.864, 22.696], [8.488, 2.748, 22.985], [8.442, 7.788, 20.833], [6.736, 3.865, 22.697], [3.242, 1.337, 22.505], [4.99, 9.435, 24.514], [1.474, 9.917, 14.885], [6.734, 6.587, 22.505], [1.145, 1.014, 16.179], [6.737, 9.115, 22.695], [10.175, 2.678, 19.133], [10.239, 6.586, 22.5], [8.488, 7.999, 22.984], [6.738, 5.333, 24.089], [10.169, 1.095, 20.44], [8.789, 3.548, 17.112], [10.068, 1.888, 17.174], [5.013, 2.181, 16.963], [2.873, 2.177, 16.404], [1.492, 4.186, 24.51], [3.241, 6.587, 22.503], [4.993, 1.378, 24.463], [8.001, 6.032, 16.167], [8.491, 6.625, 24.454], [5.062, 3.575, 18.697], [6.876, 6.498, 20.464], [10.241, 3.862, 22.695], [4.99, 7.997, 22.986], [1.491, 2.748, 22.983], [10.241, 5.334, 24.084], [6.834, 2.362, 18.759], [6.547, 0.999, 20.401], [8.414, 2.469, 20.89], [4.989, 2.747, 22.987], [6.738, 1.339, 22.503], [5.611, 4.854, 17.26], [6.449, 1.095, 17.159], [4.738, 9.992, 14.846], [0.17, 8.822, 13.834], [10.236, 8.023, 18.864], [1.539, 9.237, 18.613], [1.602, 2.533, 20.818], [9.406, 5.173, 16.763], [1.828, 5.221, 15.167], [7.015, 7.184, 18.532], [3.286, 7.645, 18.402], [1.241, 3.245, 17.286], [3.552, 4.866, 19.368], [2.69, 3.689, 15.145], [8.224, 1.032, 16.876], [1.572, 7.823, 20.768], [3.886, 7.131, 12.501], [5.395, 7.399, 16.292], [3.678, 7.477, 16.634], [8.658, 5.26, 20.713], [8.762, 5.138, 12.866], [8.42, 7.768, 13.074], [8.348, 9.248, 18.321], [6.52, 6.306, 17.06], [6.404, 10.423, 18.537]]}, "structure_after_r2SCAN": {"cell_angstrom": [10.5, 10.5, 30.0], "elements": "O Si O Si O O O Si O O Si Si O O Si Si O Si O Si O O O O O O Si O O Si Si O Si O O O O O O O O O Si O Si Si Si Si O O O O O O O O Si Si O O O O Si Si O O Si O O O O Si O O Hf O Hf O O O O O O O Hf Hf O Hf O O O O O O O O O O O Hf O Hf O O O Hf Hf O Hf O Hf O O O O Hf O O O O O Hf Hf Hf O Hf O Hf O O O O O Hf Hf O Hf Hf Hf O Hf O Hf O O Ge Ge O O Pa O Ge Ge O O O O O O O O O Ge O O O Pa Ge O", "tags": "1001101011100111000101100011100111001000000110010111100010001011001111101211211111111112221221112222222121112221222121212221111122212112222111221111111111111111111111111", "positions_angstrom": [[6.148, 1.426, 12.602], [8.084, 5.656, 6.91], [2.458, 1.23, 8.106], [0.792, 1.723, 12.214], [4.338, 6.12, 10.204], [4.621, 7.228, 5.815], [2.641, 3.072, 10.08], [8.967, 0.831, 7.494], [8.482, 8.957, 16.46], [5.702, 8.147, 10.717], [3.078, 3.445, 11.574], [7.81, 8.662, 7.111], [7.625, 8.585, 8.744], [8.325, 6.733, 10.774], [2.426, 6.429, 12.309], [6.565, 9.174, 9.858], [8.011, 5.58, 8.538], [2.859, 3.557, 6.077], [8.404, 7.239, 6.583], [7.923, 6.471, 12.312], [5.014, 1.647, 7.553], [5.528, 9.603, 13.278], [10.05, 2.796, 12.333], [6.356, 9.006, 6.479], [0.539, 3.223, 8.274], [4.599, 8.04, 8.278], [6.041, 2.625, 11.529], [1.684, 6.462, 13.744], [6.314, 6.169, 12.287], [5.016, 5.669, 6.229], [3.93, 6.607, 8.704], [7.187, 10.062, 11.072], [1.227, 7.388, 9.559], [2.502, 4.884, 11.92], [9.648, 1.973, 6.546], [4.716, 5.544, 7.807], [0.827, 0.928, 10.783], [10.43, 6.488, 9.262], [6.643, 5.344, 6.145], [5.637, 10.237, 9.068], [2.336, 6.854, 8.462], [2.965, 3.714, 7.688], [6.07, 1.26, 8.7], [7.437, 3.383, 11.69], [5.105, 6.863, 11.448], [10.417, 3.417, 6.756], [4.815, 8.59, 6.749], [9.302, 9.146, 12.881], [9.85, 0.458, 8.789], [9.798, 9.431, 11.316], [8.24, 10.334, 13.337], [2.253, 2.384, 12.45], [1.651, 7.206, 11.122], [3.967, 4.629, 5.482], [7.546, 1.38, 8.052], [0.984, 8.976, 9.354], [6.79, 10.442, 12.609], [3.644, 0.997, 6.964], [3.87, 9.921, 6.534], [9.304, 4.615, 6.525], [4.673, 3.429, 11.852], [1.226, 3.705, 5.773], [9.07, 5.793, 9.717], [8.958, 3.877, 11.852], [8.76, 9.914, 6.706], [3.258, 1.998, 5.717], [0.07, 10.172, 10.05], [-0.151, 5.425, 15.37], [5.92, 2.182, 9.992], [9.46, 4.389, 10.408], [0.654, 0.736, 13.434], [2.073, 2.758, 8.641], [6.215, 4.972, 19.494], [2.978, 9.417, 22.483], [8.085, 4.089, 19.116], [3.271, 8.843, 14.874], [1.226, 8.303, 22.768], [2.453, 6.153, 16.402], [10.028, 0.476, 18.295], [5.822, 10.568, 15.758], [2.835, 0.282, 18.34], [4.634, 10.758, 20.549], [2.97, 2.749, 18.418], [9.399, 5.693, 18.243], [3.065, 1.368, 20.146], [2.923, 6.842, 20.106], [4.752, 7.574, 20.606], [9.977, 0.39, 23.871], [8.225, 4.488, 24.297], [4.724, 4.487, 24.305], [3.244, 0.815, 14.839], [8.228, 1.682, 24.246], [1.229, 9.742, 24.295], [1.022, 5.679, 20.018], [4.708, 2.8, 20.476], [1.169, 0.344, 20.355], [9.976, 9.418, 22.482], [8.225, 9.74, 24.297], [4.726, 6.93, 24.248], [2.978, 5.637, 23.873], [9.973, 1.64, 22.286], [2.978, 0.387, 23.874], [1.223, 6.932, 24.24], [1.512, 8.767, 16.523], [1.222, 1.683, 24.244], [1.428, 4.028, 18.972], [9.894, 6.866, 20.098], [8.159, 10.777, 20.097], [6.477, 0.388, 23.873], [2.979, 4.168, 22.482], [8.225, 3.052, 22.771], [8.163, 8.086, 20.594], [6.472, 4.169, 22.484], [2.978, 1.641, 22.291], [4.727, 9.738, 24.3], [1.388, 9.998, 14.78], [6.471, 6.891, 22.291], [0.921, 1.031, 16.1], [6.474, 9.419, 22.481], [9.894, 2.937, 18.908], [9.976, 6.89, 22.287], [8.225, 8.303, 22.771], [6.475, 5.637, 23.875], [9.87, 1.391, 20.239], [8.54, 3.768, 16.866], [9.826, 2.08, 16.978], [4.771, 2.397, 16.768], [2.652, 2.296, 16.248], [1.229, 4.49, 24.297], [2.978, 6.891, 22.29], [4.73, 1.681, 24.25], [7.63, 6.279, 15.914], [8.228, 6.929, 24.241], [4.812, 3.853, 18.474], [6.602, 6.78, 20.235], [9.977, 4.166, 22.482], [4.726, 8.301, 22.772], [1.228, 3.052, 22.77], [9.977, 5.638, 23.87], [6.57, 2.632, 18.556], [6.288, 1.283, 20.203], [8.163, 2.775, 20.683], [4.725, 3.05, 22.774], [6.475, 1.643, 22.29], [5.34, 5.112, 17.045], [6.185, 1.31, 16.987], [4.572, 10.091, 14.676], [0.016, 8.876, 13.91], [10.014, 8.326, 18.686], [1.302, 9.5, 18.581], [1.35, 2.867, 20.599], [9.053, 5.43, 16.507], [1.59, 5.362, 15.1], [6.764, 7.463, 18.297], [2.997, 7.873, 18.346], [0.969, 3.394, 17.065], [3.3, 5.089, 19.221], [2.423, 3.816, 14.992], [7.975, 1.214, 16.783], [1.314, 8.112, 20.568], [3.897, 7.098, 12.499], [4.932, 7.728, 16.263], [3.137, 7.77, 16.477], [8.388, 5.539, 20.5], [8.773, 5.175, 12.84], [8.33, 7.832, 13.034], [8.087, 9.502, 18.154], [6.152, 6.62, 16.832], [6.129, 10.665, 18.381]]}, "run_times": ["melt and quench of 2 cells with the learned potential PET-MAD, 64 runs (169 atoms): 3,075 to 6,263 s each on 4 vCPUs (AMD EPYC, Intel Xeon).", "r²SCAN relaxation, 128 runs (169 atoms): 196 to 2,552 s each on 16 vCPUs (AMD EPYC, Intel Xeon).", "HSE06 single point, 4 runs (169 atoms): 433 to 587 s each on 16 vCPUs (AMD EPYC)."]}